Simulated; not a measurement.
{"material": "Hf0.5Zr0.5O2 with Ge on 6.25% of the cation sites, as a (001) film at 0% biaxial strain", "series": ["Hf0.5Zr0.5O2 with 2 X on cation sites, in a cell of 32 formula units, as a (001) film at 0% strain: the element X changes", "Fluorite oxides with 2 Ge on cation sites, in a cell of 32 formula units, as a (001) film at 0% strain: the host changes", "Hf0.5Zr0.5O2 with n Ge on cation sites, in a cell of 32 formula units, as a (001) film at 0% strain: the number n changes", "Hf0.5Zr0.5O2 with 2 Ge on cation sites, in a cell of 32 formula units, as a (001) film: the strain changes"], "method": "Plane-wave PAW DFT in our DFT code, with static nuclei, in a neutral periodic cell of 32 formula units, Hf15Zr15Ge2O64. Structures were searched with the learned potential PET-MAD, which also proposed the steps, and relaxed on r²SCAN+rVV10's forces at the k-point (¼, ¼, ¼). Values in r²SCAN, PBEsol and LDA are each relaxed again in that functional, on its own lattice, and HSE06's are single points on the r²SCAN+rVV10 structures. Energies, gaps and charges are taken on four k-points that include Γ, after a search for lower electronic states, which also tries spin in the main method, and in the others if the gap is narrow. A gap is between the last filled and the first empty level there, a defect's included. The smooth cutoff is centred at 570 eV, or 510 eV in HSE06. The film is a bulk cell with no surfaces, whose plane is held at this strain from the same composition's stress-free polar phase (positive is tensile). It can stretch and shear out of that plane. The polar phase's long axis is a, its polar and spacer layers alternate along b, and its polar axis is c. Space groups are those of the pure oxides. Each phase was tested for a plateau by relaxing its atoms further, towards 0.001 eV/Å, and then its cell if they moved, and any fall of over 0.5 meV per formula unit was kept. The cations are in one fixed quasi-random arrangement. Coordinations are Hoppe's effective ones, with their weighted bond lengths. The search for the tetragonal phase leans against forms in which Hf and Zr lose their eighth bond, and of two searches for a sevenfold phase, one that keeps it whole is preferred to one that half collapses. Each rival phase is clamped to the same plane, in the lowest of the orientations that fit it best. The polar phase has the film's named orientation, and is listed again in its own lowest one, which is the fair match for its rivals. Lattices are in the first one's axes. The orientations that are tried follow the pure phase's shape and symmetry, so with dopants or vacancies an untried one can lie lower. The other methods keep the main one's orientations, which needn't be their lowest, as the functionals differ in how far they favour a denser one. A phase that wasn't found may last in an orientation that fits less well. Two cells' levels are lined up by the mean electrostatic potential at their O atoms. There is no vibrational, surface or interface energy.", "known_errors": ["The checks against measurements give mean differences, for r²SCAN+rVV10 unless another method is named. Our marks were set beforehand. A value's is in brackets, and changes between compositions or stresses have to be within 50% of their size, with 80% going the right way.", "The polar phase's lattice constants, against measured ones of HfO2 with Ce, Y or Zr and of ZrO2: 0.6% off on 16 values (mark 1%). This met our marks.", "The HSE06 gap, against a film of Hf0.5Zr0.5O2: 6% too high on 1 value (mark 10%). This met our marks.", "The tetragonal phase's energy over the monoclinic's at 0 K, against the heats of that change in hot HfO2 and ZrO2: 28% too high on 2 values (mark 30%); the change is 98% off. This missed our marks.", "Whether the dopants with which one lab found a high remanent polarisation (Y, La, Sr, Ba, Nd, Sm and Er) favour polar over monoclinic HfO2, at 6.25%, more than those with a low one (Al, Ga, In, Mg, Co and Ni): 42 of 42 pairs go the right way. This met our marks. The order within either group wasn't tested.", "Which way HfO2's phases move with more Y, Sr, Ba, Mg or Ce, against experiment: 5 of 6 go the right way. This met our marks. The wrong one is Mg's.", "Other dopants weren't checked, nor the effects of vacancies or strain.", "VASP's r²SCAN+rVV10 differs by 6% on 23 energies (of 36 meV per formula unit on average).", "In undoped crystals, on 33 energies (of 47 meV per formula unit on average), the differences from the RPA are 6% for r²SCAN+rVV10, 33% for r²SCAN, 13% for PBEsol, 35% for LDA and 50% for HSE06.", "A doped cell's stress-free phases are searched twice, the second time harder. So a lower form may remain.", "Another quasi-random arrangement of the dopants changed 84 energies between phases by 24% on average, and 28 meV per formula unit at most."], "doubts": ["Some of these results are doubtful; see the notes after them."], "energy_over_the_polar_phase_meV_per_formula_unit": {"monoclinic (P2₁/c)": {"r²SCAN+rVV10": -15.4, "r²SCAN": -23.7, "PBEsol": -34.4, "LDA": -27.9, "HSE06": -34.4, "methods_agree_on_the_sign": "yes"}, "antipolar orthorhombic (Pbca)": {"r²SCAN+rVV10": 15.9, "r²SCAN": 27.0, "PBEsol": 14.3, "LDA": 6.8, "HSE06": 29.7, "methods_agree_on_the_sign": "yes"}, "tetragonal (P4₂/nmc)": {"r²SCAN+rVV10": 4.8, "r²SCAN": 4.5, "PBEsol": 7.2, "LDA": 3.3, "HSE06": 1.3, "methods_agree_on_the_sign": "too close to tell"}, "best-oriented polar": {"r²SCAN+rVV10": 0.0, "r²SCAN": 0.0, "PBEsol": 0.0, "LDA": 0.0, "HSE06": 0.0, "methods_agree_on_the_sign": "too close to tell"}}, "lowest_of_these": {"r²SCAN+rVV10": "monoclinic", "r²SCAN": "monoclinic", "PBEsol": "monoclinic", "LDA": "monoclinic", "HSE06": "monoclinic"}, "changes": {"from": "Hf0.5Zr0.5O2 with Ge on 6.25% of the cation sites, stress-free", "the monoclinic (P2₁/c) phase's energy over that of the polar phase in the film's named orientation, in meV per formula unit": {"r²SCAN+rVV10": 18.2, "r²SCAN": 24.6, "PBEsol": 16.1, "LDA": 12.3, "HSE06": 25.7, "methods_agree_on_the_sign": "yes"}, "the antipolar orthorhombic (Pbca) phase's energy over that of the polar phase in the film's named orientation, in meV per formula unit": {"r²SCAN+rVV10": 7.7, "r²SCAN": 10.4, "PBEsol": 6.2, "LDA": 4.5, "HSE06": 8.6, "methods_agree_on_the_sign": "yes"}, "the tetragonal (P4₂/nmc) phase's energy over that of the polar phase in the film's named orientation, in meV per formula unit": {"r²SCAN+rVV10": 2.2, "r²SCAN": -1.0, "PBEsol": 1.9, "LDA": 9.7, "HSE06": -1.4, "methods_agree_on_the_sign": "too close to tell"}, "the polar phase's gap, in eV": {"r²SCAN+rVV10": 0.0, "r²SCAN": 0.0, "PBEsol": 0.0, "LDA": 0.01, "HSE06": 0.0, "methods_agree_on_the_sign": "too close to tell"}, "the polar phase's last filled and first empty levels, in eV": {"HSE06": [0.0, 0.0]}}, "phases": {"polar orthorhombic (Pca2₁)": {"search": "PET-MAD relaxed 17 starts, of which 17 kept this phase, and r²SCAN+rVV10 refined 1.", "r²SCAN+rVV10": {"a_b_c_A": [5.278, 5.018, 5.051], "angles_deg": [90.6, 89.9, 90.0], "volume_per_cation_site_A3": 33.44, "by_element": {"Ge": {"coordination": 5.6, "bond_A": 1.922, "bader_charge_e": 2.52}, "Hf": {"coordination": 6.5, "bond_A": 2.12, "bader_charge_e": 2.73}, "Zr": {"coordination": 6.6, "bond_A": 2.138, "bader_charge_e": 2.69}, "O": {"coordination": 3.2, "bond_A": 2.11, "bader_charge_e": -1.35}}, "mean_anion_shifts_from_fluorite_A": {"tetragonal_along_a": 0.383, "polar_along_c": 0.24, "antipolar_along_c": 0.27}, "mean_stress_in_the_plane_GPa": 0.1, "rms_shift_from_the_pure_phase_A": 0.14}, "r²SCAN": {"a_b_c_A": [5.302, 5.028, 5.065], "angles_deg": [90.6, 89.9, 90.0]}, "PBEsol": {"a_b_c_A": [5.267, 5.014, 5.045], "angles_deg": [90.6, 89.9, 90.0]}, "LDA": {"a_b_c_A": [5.214, 4.977, 5.003], "angles_deg": [90.7, 90.0, 90.0]}, "gap_eV": {"r²SCAN+rVV10": 4.4, "r²SCAN": 4.43, "PBEsol": 3.73, "LDA": 3.74, "HSE06": 5.55}}, "monoclinic (P2₁/c)": {"search": "PET-MAD relaxed 22 starts, of which 22 kept this phase, and r²SCAN+rVV10 refined 4.", "r²SCAN+rVV10": {"a_b_c_A": [5.278, 5.018, 5.251], "angles_deg": [98.2, 90.0, 90.0], "volume_per_cation_site_A3": 34.4, "by_element": {"Ge": {"coordination": 5.6, "bond_A": 1.931, "bader_charge_e": 2.51}, "Hf": {"coordination": 6.7, "bond_A": 2.128, "bader_charge_e": 2.72}, "Zr": {"coordination": 6.6, "bond_A": 2.136, "bader_charge_e": 2.68}, "O": {"coordination": 3.3, "bond_A": 2.117, "bader_charge_e": -1.34}}, "mean_stress_in_the_plane_GPa": 2.0}, "r²SCAN": {"a_b_c_A": [5.302, 5.028, 5.281], "angles_deg": [98.5, 90.0, 90.0]}, "PBEsol": {"a_b_c_A": [5.267, 5.014, 5.261], "angles_deg": [98.5, 90.0, 90.0]}, "LDA": {"a_b_c_A": [5.214, 4.977, 5.209], "angles_deg": [98.5, 90.0, 90.0]}, "gap_eV": {"r²SCAN+rVV10": 3.98, "r²SCAN": 4.01, "PBEsol": 3.38, "LDA": 3.39, "HSE06": 5.1}, "last_filled_and_first_empty_levels'_shifts_from_the_polar_phase_eV": {"HSE06": [0.1, -0.35]}}, "antipolar orthorhombic (Pbca)": {"search": "PET-MAD relaxed 18 starts, of which 18 kept this phase, and r²SCAN+rVV10 refined 2.", "r²SCAN+rVV10": {"a_b_c_A": [5.278, 5.018, 4.987], "volume_per_cation_site_A3": 33.02, "by_element": {"Ge": {"coordination": 5.8, "bond_A": 1.95, "bader_charge_e": 2.49}, "Hf": {"coordination": 6.8, "bond_A": 2.135, "bader_charge_e": 2.73}, "Zr": {"coordination": 6.8, "bond_A": 2.148, "bader_charge_e": 2.69}, "O": {"coordination": 3.4, "bond_A": 2.124, "bader_charge_e": -1.35}}, "mean_stress_in_the_plane_GPa": 1.6}, "r²SCAN": {"a_b_c_A": [5.302, 5.028, 4.998]}, "PBEsol": {"a_b_c_A": [5.267, 5.014, 4.985]}, "LDA": {"a_b_c_A": [5.214, 4.977, 4.948]}, "gap_eV": {"r²SCAN+rVV10": 3.94, "r²SCAN": 3.93, "PBEsol": 3.33, "LDA": 3.38, "HSE06": 5.08}, "last_filled_and_first_empty_levels'_shifts_from_the_polar_phase_eV": {"HSE06": [0.13, -0.34]}}, "tetragonal (P4₂/nmc)": {"search": "PET-MAD relaxed 17 starts, of which 17 kept this phase, and r²SCAN+rVV10 refined 2.", "r²SCAN+rVV10": {"a_b_c_A": [5.278, 5.018, 5.062], "angles_deg": [90.1, 86.9, 90.0], "volume_per_cation_site_A3": 33.46, "by_element": {"Ge": {"coordination": 4.0, "bond_A": 1.783, "bader_charge_e": 2.51}, "Hf": {"coordination": 6.1, "bond_A": 2.11, "bader_charge_e": 2.73}, "Zr": {"coordination": 6.5, "bond_A": 2.142, "bader_charge_e": 2.7}, "O": {"coordination": 3.0, "bond_A": 2.092, "bader_charge_e": -1.35}}, "mean_stress_in_the_plane_GPa": -0.7, "rms_shift_from_the_pure_phase_A": 0.23, "share_of_Hf_and_Zr_with_eight_bonds_of_those_that_vacancies_allow": 0.53}, "r²SCAN": {"a_b_c_A": [5.302, 5.028, 5.075], "angles_deg": [90.0, 86.5, 90.0]}, "PBEsol": {"a_b_c_A": [5.267, 5.014, 5.057], "angles_deg": [90.1, 86.6, 90.0]}, "LDA": {"a_b_c_A": [5.214, 4.977, 5.013], "angles_deg": [90.1, 86.9, 90.0]}, "gap_eV": {"r²SCAN+rVV10": 4.85, "r²SCAN": 4.85, "PBEsol": 4.28, "LDA": 4.29, "HSE06": 6.01}, "last_filled_and_first_empty_levels'_shifts_from_the_polar_phase_eV": {"HSE06": [-0.12, 0.34]}}, "best-oriented polar": {"search": "PET-MAD relaxed 18 starts, of which 18 kept this phase, and r²SCAN+rVV10 refined 2.", "r²SCAN+rVV10": {"a_b_c_A": [5.278, 5.018, 5.051], "angles_deg": [90.6, 89.9, 90.0], "volume_per_cation_site_A3": 33.44, "by_element": {"Ge": {"coordination": 5.6, "bond_A": 1.922, "bader_charge_e": 2.52}, "Hf": {"coordination": 6.5, "bond_A": 2.12, "bader_charge_e": 2.73}, "Zr": {"coordination": 6.6, "bond_A": 2.138, "bader_charge_e": 2.69}, "O": {"coordination": 3.2, "bond_A": 2.11, "bader_charge_e": -1.35}}, "mean_stress_in_the_plane_GPa": 0.1}, "r²SCAN": {"a_b_c_A": [5.302, 5.028, 5.065], "angles_deg": [90.6, 89.9, 90.0]}, "PBEsol": {"a_b_c_A": [5.267, 5.014, 5.045], "angles_deg": [90.6, 89.9, 90.0]}, "LDA": {"a_b_c_A": [5.214, 4.977, 5.003], "angles_deg": [90.7, 90.0, 90.0]}, "gap_eV": {"r²SCAN+rVV10": 4.4, "r²SCAN": 4.43, "PBEsol": 3.73, "LDA": 3.74, "HSE06": 5.55}, "last_filled_and_first_empty_levels'_shifts_from_the_polar_phase_eV": {"HSE06": [0.0, 0.0]}}, "non-polar orthorhombic (Pbcn)": {"not_found": "It wasn't found without stress, so it wasn't tried as a film."}}, "r²SCAN+rVV10_structure_of_the_polar_phase": {"cell_A": [[10.555, 0.0, 0.0], [0.0, 10.035, 0.0], [0.013, -0.105, 10.101]], "fractional_positions": {"Ge": "0.0317 0.9954 0.0101; 0.2191 0.4973 0.2663", "Hf": "0.0169 0.0096 0.4988; 0.9794 0.2376 0.7518; 0.0091 0.5044 0.5030; 0.9870 0.7433 0.2557; 0.2646 0.2403 0.5024; 0.2617 0.7361 0.4917; 0.4879 0.2512 0.2537; 0.4801 0.2450 0.7503; 0.5222 0.5126 0.9943; 0.5173 0.5051 0.4984; 0.4879 0.7409 0.2472; 0.7277 0.0108 0.7474; 0.7640 0.2432 0.9958; 0.7668 0.2394 0.4957; 0.7689 0.7513 0.0007", "Zr": "0.9876 0.2348 0.2426; 0.0202 0.5084 0.0023; 0.9850 0.7481 0.7519; 0.2392 0.0084 0.2497; 0.2308 0.0052 0.7556; 0.2652 0.2539 0.0091; 0.2311 0.5097 0.7439; 0.2704 0.7366 0.0021; 0.5101 0.0105 0.9998; 0.5129 0.0087 0.4970; 0.4809 0.7415 0.7430; 0.7351 0.0078 0.2431; 0.7394 0.5066 0.2480; 0.7370 0.5115 0.7483; 0.7627 0.7449 0.5004", "O": "0.1404 0.1375 0.1249; 0.1165 0.1439 0.3775; 0.1345 0.1455 0.6307; 0.0869 0.1218 0.8823; 0.0758 0.4046 0.1824; 0.1828 0.4087 0.4259; 0.0647 0.4069 0.6747; 0.1797 0.4040 0.9185; 0.1602 0.6236 0.1356; 0.1092 0.6340 0.3753; 0.1316 0.6457 0.6238; 0.1148 0.6467 0.8805; 0.0694 0.9030 0.1676; 0.1773 0.9018 0.4187; 0.0657 0.9099 0.6724; 0.1801 0.9089 0.9360; 0.3903 0.1216 0.1297; 0.3647 0.1063 0.3773; 0.3832 0.1065 0.6272; 0.3514 0.1175 0.8786; 0.3166 0.3641 0.1869; 0.4318 0.3385 0.4325; 0.3163 0.3431 0.6758; 0.4322 0.3467 0.9293; 0.4095 0.6279 0.1058; 0.3494 0.5997 0.3515; 0.3816 0.6060 0.6108; 0.3654 0.6053 0.8654; 0.3246 0.8490 0.1734; 0.4287 0.8354 0.4265; 0.3111 0.8397 0.6719; 0.4261 0.8501 0.9146; 0.6404 0.1452 0.1228; 0.6150 0.1448 0.3717; 0.6327 0.1470 0.6225; 0.6008 0.1424 0.8737; 0.5715 0.4100 0.1729; 0.6805 0.4051 0.4240; 0.5652 0.4117 0.6779; 0.6858 0.4099 0.9231; 0.6501 0.6427 0.1231; 0.6104 0.6400 0.3727; 0.6338 0.6423 0.6217; 0.6153 0.6502 0.8727; 0.5689 0.9075 0.1735; 0.6804 0.9096 0.4237; 0.5646 0.9083 0.6722; 0.6812 0.9131 0.9276; 0.9004 0.0970 0.1012; 0.8672 0.1047 0.3647; 0.8834 0.1055 0.6157; 0.8405 0.1300 0.8543; 0.8238 0.3370 0.1739; 0.9307 0.3402 0.4222; 0.8184 0.3457 0.6685; 0.9327 0.3478 0.9259; 0.8980 0.6098 0.1286; 0.8621 0.6077 0.3777; 0.8849 0.6098 0.6268; 0.8655 0.6179 0.8781; 0.8203 0.8391 0.1821; 0.9317 0.8428 0.4283; 0.8154 0.8431 0.6802; 0.9354 0.8639 0.9315"}}, "notes_on_the_results": {"doubts": ["The cell that is listed as tetragonal is so only on average. It has distorted with the cell's own period, and only 53% of the Hf and Zr that could have eight bonds keep them. An undistorted tetragonal phase would lie higher."]}, "run_times": ["one phase's search with PET-MAD, and its r²SCAN+rVV10 relaxations in our DFT code, 5 runs (96 atoms): 207 to 347 s each on 4 vCPUs (AMD EPYC).", "one phase's search with PET-MAD, and its r²SCAN+rVV10 relaxations in our DFT code, 5 runs (96 atoms): 261 to 378 s each on 8 vCPUs (AMD EPYC).", "tighter r²SCAN+rVV10 relaxations of the phases in our DFT code, 6 runs (96 atoms): 62 to 135 s each on 8 vCPUs (AMD EPYC, Intel Xeon).", "one phase's r²SCAN+rVV10 relaxations in our DFT code as a clamped film, with starts and steps from PET-MAD, 5 runs (96 atoms): 231 to 1,097 s each on 8 vCPUs (AMD EPYC, Intel Xeon).", "r²SCAN+rVV10 single points in our DFT code, with a search for lower electronic states and Bader charges (96 atoms): 1,306 s on 8 vCPUs (AMD EPYC).", "the phases, bands and saddle relaxed again in r²SCAN, in our DFT code, with steps from PET-MAD (96 atoms): 9,396 s on 8 vCPUs (Intel Xeon).", "tighter r²SCAN relaxations of the phases in our DFT code (96 atoms): 309 s on 8 vCPUs (AMD EPYC).", "r²SCAN single points in our DFT code, with a search for lower electronic states (96 atoms): 576 s on 8 vCPUs (AMD EPYC).", "the phases, bands and saddle relaxed again in PBEsol, in our DFT code, with steps from PET-MAD (96 atoms): 1,105 s on 8 vCPUs (Intel Xeon).", "tighter PBEsol relaxations of the phases in our DFT code (96 atoms): 194 s on 8 vCPUs (Intel Xeon).", "PBEsol single points in our DFT code, with a search for lower electronic states (96 atoms): 362 s on 8 vCPUs (Intel Xeon).", "the phases, bands and saddle relaxed again in LDA, in our DFT code, with steps from PET-MAD (96 atoms): 1,773 s on 8 vCPUs (AMD EPYC).", "tighter LDA relaxations of the phases in our DFT code (96 atoms): 179 s on 8 vCPUs (Intel Xeon).", "LDA single points in our DFT code, with a search for lower electronic states (96 atoms): 174 s on 8 vCPUs (Intel Xeon).", "HSE06 single points in our DFT code, with a search for lower electronic states (96 atoms): 2,669 s on 16 vCPUs (Intel Xeon)."]}